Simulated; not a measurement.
{"formula": "CdCoPu2O8", "space_group": "Cmmm", "property": "band gap", "method": {"name": "HSE06, without phonons or spin–orbit coupling", "program": "dft", "known_error": "We have no test on such magnets, and in our tests on four magnetic dioxides of actinides HSE06 missed the measured gap by 0.3 eV on average."}, "notes": ["Whether the gap is direct is judged in the zone of the magnetic cell, which is twice as large as the crystal's primitive cell and folds its bands.", "Spin–orbit coupling, which is left out, splits a partly filled f shell, and may change this gap markedly.", "The remaining notes are on the crystal's structure and ground state.", "A partly filled 5f shell has several states in r²SCAN, and a calculation can end in one that is up to 0.1 eV per atom above the lowest, with another gap and another ranking of the magnetic orders.", "r²SCAN puts the filled 5f levels of plutonium too high and the empty ones too low, so the real gap may be much wider than r²SCAN's, as it was by 1.5 to 2 eV in our tests of three dioxides.", "r²SCAN+U can choose the wrong magnetic order, or give one to a crystal that really has none."], "caution": "The crystal's structure or ground state is in some doubt; see the notes after the results.", "structure": {"cell": {"a": 6.615, "b": 6.766, "c": 6.971}, "sites": [["Cd", "2a", 0, 0, 0], ["Co", "2d", 0, 0, 0.5], ["Pu", "4l", 0, 0.5, 0.2551], ["O", "4i", 0, 0.3161, 0], ["O", "4j", 0, 0.3016, 0.5], ["O", "8o", 0.2122, 0, 0.2659]], "relaxed_in": "r²SCAN+U (U = 2.3 eV on Co)", "starting_structure": "a calculated one from the Alexandria database"}, "values": {"band_gap_eV": 2.09, "gap_type": "indirect", "least_direct_gap_eV": 2.15, "band_gap_with_spin_orbit_eV": null, "sizes_of_the_largest_moments_within_atomic_spheres_μB": {"Co": 2.6, "Pu": 2.02, "O": 0.13}}, "ground_state": {"method": "r²SCAN+U", "program": "dft", "energy_above_hull_meV_per_atom": 46, "band_gap_eV": 0.6, "band_gap_with_spin_orbit_eV": 0.54, "magnetic_order": "antiferromagnetic"}, "notes_on_the_results": {"notes": ["HSE06 with spin–orbit coupling isn't set up here for magnets. The change that the coupling makes in r²SCAN+U would leave a gap of 2.03 eV, but what it does to this partly filled shell there needn't hold in HSE06.", "The remaining notes are on the crystal's structure and ground state.", "The ground state's moments on plutonium are the spins alone, without the orbital moments that spin–orbit coupling brings. The real moments on plutonium, and their order, may be quite different, or they may vanish.", "In its magnetic order, a distortion strains the crystal by up to 0.7% and shifts atoms by up to 0.06 Å, which is averaged out in the structure that is given."]}, "run_times": {"this_property": ["HSE06 single point with band energies, 2 runs (24 atoms, 24 k-points, bands at 4 k-points, spin-polarised): 32 to 38 min each on 16 vCPUs (Intel Xeon).", "PBEsol+U single point, 2 runs (24 atoms, 12 k-points, spin-polarised): 51 to 73 s each on 4 vCPUs (Intel Xeon).", "PBEsol+U single point (24 atoms, 12 k-points, spin-polarised): 3.5 min on 16 vCPUs (Intel Xeon).", "PBEsol+U search for the lowest filling of the orbitals (24 atoms, 12 k-points, spin-polarised, light settings): 14 min on 4 vCPUs (Intel Xeon).", "Together these used 21 vCPU-hours."]}}